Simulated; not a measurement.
{"formula": "C20H24Cl2N8Ru", "space_group": "I4", "property": "electric field gradients and quadrupole couplings", "method": {"name": "r²SCAN+rVV10", "program": "dft", "known_error": "In our tests on 74 crystals, 83 quadrupole couplings of various elements lay typically 10% from the measured ones, and within 25% four times in five, though small ones can be far off."}, "notes": ["The gradients are for atoms at rest. Vzz is the tensor's principal value of largest size. A coupling is the size of eQVzz/h, for the isotope's tabulated quadrupole moment Q (Stone, IAEA, INDC(NDS)-0833, 2021). A site's number counts its element's sites in the structure's order.", "Our tests had no ²H, and no ¹⁴N in a molecule. Where water or a CH₃, NH₃ or NH₄ group turns, a measured coupling is an average, and can be far smaller."], "caution": "Some of these results are doubtful; see the notes after them.", "structure": {"cell": {"a": 11.427, "c": 8.367}, "sites": [["Ru", "2a", 0, 0, -0.0042], ["C", "8c", 0.0089, 0.2923, 0.5192], ["C", "8c", 0.0378, 0.2468, 0.097], ["C", "8c", 0.1148, 0.6677, 0.513], ["C", "8c", 0.1681, 0.1923, 0.9034], ["C", "8c", 0.1974, 0.7168, 0.4098], ["N", "8c", 0.0764, 0.1626, -0.0031], ["N", "8c", 0.0785, 0.3543, 0.1086], ["H", "8c", 0.0164, 0.1986, 0.4962], ["H", "8c", 0.0328, 0.7787, 0.1758], ["H", "8c", 0.0582, 0.3393, 0.427], ["H", "8c", 0.0476, 0.3143, 0.6344], ["H", "8c", 0.125, 0.8002, 0.8231], ["H", "8c", 0.1761, 0.7924, 0.337], ["Cl", "2a", 0, 0, 0.2833], ["Cl", "2a", 0, 0, 0.7123]], "relaxed_in": "r²SCAN+rVV10", "starting_structure": "a measured one from the Crystallography Open Database"}, "values": {"sites": {"Ru": {"Vzz_1e21_V_per_m2": 8.71, "asymmetry": 0.0, "isotope": "101Ru", "quadrupole_coupling_size_MHz": 96.9, "highest_NQR_line_MHz": 29.1}, "C1": {"Vzz_1e21_V_per_m2": 0.97, "asymmetry": 0.66}, "C2": {"Vzz_1e21_V_per_m2": 2.81, "asymmetry": 1.0}, "C3": {"Vzz_1e21_V_per_m2": 3.75, "asymmetry": 0.47}, "C4": {"Vzz_1e21_V_per_m2": 3.22, "asymmetry": 0.88}, "C5": {"Vzz_1e21_V_per_m2": 2.63, "asymmetry": 0.1}, "N1": {"Vzz_1e21_V_per_m2": -5.01, "asymmetry": 0.07, "isotope": "14N", "quadrupole_coupling_size_MHz": 2.48, "highest_NQR_line_MHz": 1.9}, "N2": {"Vzz_1e21_V_per_m2": -9.64, "asymmetry": 0.3, "isotope": "14N", "quadrupole_coupling_size_MHz": 4.76, "highest_NQR_line_MHz": 3.93}, "H1": {"Vzz_1e21_V_per_m2": 2.71, "asymmetry": 0.05, "isotope": "2H", "quadrupole_coupling_size_MHz": 0.187, "highest_NQR_line_MHz": 0.143}, "H2": {"Vzz_1e21_V_per_m2": 2.85, "asymmetry": 0.09, "isotope": "2H", "quadrupole_coupling_size_MHz": 0.197, "highest_NQR_line_MHz": 0.152}, "H3": {"Vzz_1e21_V_per_m2": 2.71, "asymmetry": 0.03, "isotope": "2H", "quadrupole_coupling_size_MHz": 0.187, "highest_NQR_line_MHz": 0.142}, "H4": {"Vzz_1e21_V_per_m2": 2.83, "asymmetry": 0.04, "isotope": "2H", "quadrupole_coupling_size_MHz": 0.195, "highest_NQR_line_MHz": 0.148}, "H5": {"Vzz_1e21_V_per_m2": 2.8, "asymmetry": 0.07, "isotope": "2H", "quadrupole_coupling_size_MHz": 0.194, "highest_NQR_line_MHz": 0.149}, "H6": {"Vzz_1e21_V_per_m2": 2.84, "asymmetry": 0.06, "isotope": "2H", "quadrupole_coupling_size_MHz": 0.197, "highest_NQR_line_MHz": 0.15}, "Cl1": {"Vzz_1e21_V_per_m2": 12.7, "asymmetry": 0.0, "Vzz_axis": "along c (towards a neighbouring Ru)", "isotope": "35Cl", "quadrupole_coupling_size_MHz": 25.0, "highest_NQR_line_MHz": 12.5}, "Cl2": {"Vzz_1e21_V_per_m2": 14.6, "asymmetry": 0.0, "Vzz_axis": "along c (towards a neighbouring Ru)", "isotope": "35Cl", "quadrupole_coupling_size_MHz": 28.9, "highest_NQR_line_MHz": 14.5}}}, "ground_state": {"method": "r²SCAN+rVV10", "program": "dft", "energy_above_hull_meV_per_atom": 194, "magnetic_order": "none"}, "notes_on_the_results": {"notes": ["By Löwdin's projections, Cl1's p orbital along the axis of Vzz holds 1.70 electrons, and the two across it 1.94 each on average; Cl2's p orbital along the axis of Vzz holds 1.67 electrons, and the two across it 1.95 each on average. These counts move charge from anions to cations, so they compare only between sites with like neighbours, and to about 0.03 electron. In our tests such counts followed large changes of a gradient, but not always those of about 10%.", "Where the asymmetry is near 1, Vzz's sign and axis say little.", "The remaining notes are on the crystal's structure and ground state.", "Its volume ends 7% smaller and its cell's c ends 9% shorter than in the measured structure from which it began. The calculation leaves out thermal and zero-point expansion.", "In our tests on crystals of molecules, so narrow a gap in r²SCAN+rVV10 was typically 25 to 40% narrower than HSE06's."]}, "run_times": {"this_property": ["r²SCAN+rVV10 single point with electric field gradients (55 atoms, 96 k-points): 32 s on 16 vCPUs (AMD EPYC).", "r²SCAN+rVV10 single point (55 atoms, 96 k-points): 2.5 min on 16 vCPUs (Intel Xeon).", "Together these used 49 vCPU-minutes."]}}